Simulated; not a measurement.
{"formula": "KCeSiS4", "space_group": "P2_1", "property": "magnetic ground state among collinear orders", "method": {"name": "r²SCAN+rVV10", "program": "dft", "known_error": "On compounds of Ce, Yb and the actinides in our tests, it told rightly whether a magnet has a net moment or is an antiferromagnet in 29 of 41, and gave moments to 30 of 43 that have no magnetic order."}, "notes": ["The moments are spins alone, and a site's is that within a sphere whose radius is about 0.4 of its atom's shortest bond.", "r²SCAN leaves the 4f electron of trivalent Ce at the Fermi level, which can make an insulator a metal. A partly filled 4f shell has several states in r²SCAN, and a calculation can end in one that is up to 0.1 eV per atom above the lowest.", "The moment on Ce is the spin alone, without the orbital moment, which opposes the spin and is usually larger."], "caution": "Some of these results are doubtful; see the notes after them.", "values": {"magnetic_order": "ferromagnetic", "kind_of_order_is_decided_in_this_method": false, "net_moment_μB_per_formula_unit": 1.0, "magnetisation_T": 0.066, "site_moments_μB": {"Ce": 0.99}, "list_of_orders": [{"order": "spins opposed in half of the Ce–Ce pairs at 4.40 Å, half at 5.09 Å, none at 6.54 Å and half at 8.07 Å", "energy_meV_per_magnetic_atom": -4.2}, {"order": "spins opposed in half of the Ce–Ce pairs at 4.40 Å, half at 5.09 Å, all at 6.54 Å and half at 8.07 Å", "energy_meV_per_magnetic_atom": -4.0}, {"order": "spins opposed in all of the Ce–Ce pairs at 4.40 Å, all at 5.09 Å, none at 6.54 Å and none at 8.07 Å", "energy_meV_per_magnetic_atom": -4.0}, {"order": "spins opposed in all of the Ce–Ce pairs at 4.40 Å, none at 5.09 Å, all at 6.54 Å and all at 8.07 Å", "energy_meV_per_magnetic_atom": -3.9}, {"order": "parallel spins", "energy_meV_per_magnetic_atom": 0}]}, "structure": {"cell": {"a": 6.536, "b": 6.608, "c": 8.562, "beta": 107.62}, "sites": [["K", "2a", 0.2253, 0, 0.4328], ["Ce", "2a", 0.2663, 0.0172, 0.9456], ["Si", "2a", 0.2876, 0.4887, 0.1874], ["S", "2a", 0.0935, 0.4893, 0.3429], ["S", "2a", 0.1003, 0.4556, 0.9366], ["S", "2a", 0.4829, 0.7516, 0.2205], ["S", "2a", 0.4852, 0.7495, 0.7659]], "relaxed_in": "r²SCAN+rVV10", "starting_structure": "a calculated one from the Materials Project"}, "ground_state": {"method": "r²SCAN+rVV10", "program": "dft", "energy_above_hull_meV_per_atom": 0}, "notes_on_the_results": {"notes": ["By their coarse meshes of k-points, the list's energies can be several meV off.", "The magnetic order is undecided, since the lowest states are too close to rank with confidence. One of them has opposed spins and no net moment, and the values are for another.", "This is the lowest state found from 11 collinear starts. The list's distances and energies, per Ce, are from rougher runs with fewer k-points, on the structure relaxed from parallel spins. With the full k-points, and relaxed only where that promised a gain, the best other state lies 0.3 meV per Ce higher. The gap depends on the order: in r²SCAN+rVV10 and on the same k-points, another state, with opposed spins and no net moment, has a gap that is 0.06 eV wider. The list leaves out further states, from −2.6 up.", "Beside the open 4f shell of trivalent Ce, the gap in r²SCAN+rVV10 usually opens at the 4f levels, and one of this size was typically a third of HSE06's in our tests."]}}